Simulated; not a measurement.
{"formula": "KB5O7(OH)2", "space_group": "P2_1/c", "property": "relaxed structure and formation energy", "method": {"name": "r²SCAN", "program": "dft", "known_error": "On oxides and halides in our tests, it missed measured formation enthalpies by 0.07 eV per atom and volumes by 1% on average. Its competing phases and elements may have used any of our builds. Put on one zero, their energies agreed within 0.13 meV per atom in nine of ten, but about one magnetic run in fifty ended in another state."}, "notes": ["The hull is built from a list of measured and predicted phases of these elements, in the same method. Most of those were relaxed by a learned potential and then loosely by DFT, which in a few left the potential's cell as it was.", "A label such as H1 counts that element's sites, in the structure's order.", "The formation energy is relative to bcc K, H₂ molecules, α-rhombohedral B and O₂ molecules.", "Our list of phases has no other structure of this formula, so none was compared.", "The gap in r²SCAN is typically 20 to 30% too narrow, by our tests."], "values": {"formation_energy_eV_per_atom": -2.33, "energy_above_hull_meV_per_atom": 0, "cohesive_energy_eV_per_atom": 5.98, "band_gap_eV": 6.56, "gap_is_direct": false, "least_direct_gap_eV": 6.65, "density_g_per_cm3": 2.13, "volume_Å3_per_atom": 10.95, "magnetic_order": "none", "dimensions_of_bonding": 3, "is_polar": false, "nearest_neighbours_Å": {"H–O": 0.97, "B–O": 1.34, "K–O": 2.66}, "neighbours": {"K": "7 O at 2.66 to 3.02 Å [2 more O at 3.60 to 3.62 Å]", "H1": "1 O at 0.98 Å, facing 1 O at 1.78 Å (O–H···O 153°)", "H2": "1 O at 0.97 Å, facing 1 O at 2.25 Å (O–H···O 135°)", "B1, B2, B4 and B5": "3 O at 1.34 to 1.39 Å", "B3": "4 O (1 at 1.46, 1 at 1.47 and 2 at 1.48 Å)", "O1": "2 B at 1.36 and 1.48 Å (121° apart) and 2 K at 2.97 and 3.01 Å", "O2 and O6": "2 B at 1.34 to 1.47 Å (118 to 122° apart)", "O3": "1 H at 0.98 Å, 1 B at 1.36 Å and 1 K at 2.66 Å", "O4, O5, O8 and O9": "2 B at 1.34 to 1.48 Å (118 to 132° apart) and 1 K at 2.74 to 3.02 Å", "O7": "1 H at 0.97 Å and 1 B at 1.37 Å"}, "lowest_mixture_of_other_formulas": [{"formula": "K2B10O14(OH)4·H2O", "space_group": "P-1", "share_of_atoms": 0.726, "formation_energy_eV_per_atom": -2.23, "structure_is_from": "the Materials Project"}, {"formula": "K5B19O31", "space_group": "C2/c", "share_of_atoms": 0.216, "formation_energy_eV_per_atom": -2.596, "structure_is_from": "the Materials Project"}, {"formula": "B2O3", "space_group": "P3_121", "share_of_atoms": 0.059, "formation_energy_eV_per_atom": -2.544, "structure_is_from": "the Materials Project"}], "energy_above_that_mixture_meV_per_atom": -3}, "measured": ["Measured at 100 K: a = 7.669 Å, b = 9.045 Å, c = 12.230 Å and β = 119.13° (Wu, Acta Crystallographica E, 2011; COD 2232233). The relaxed volume is 0.5% larger. In the measured cell, the relaxed fractional coordinates put every atom but H within 0.03 Å of its measured place, and every H within 0.86 Å. A measured place of H is often rough, above all where it was found with X-rays, which hardly see H and put it too near the atom that it is bonded to.", "Measured: volume 10.90 Å³/atom (100 K, diffraction)."], "structure": {"cell": {"a": 7.676, "b": 9.05, "c": 12.277, "beta": 119.14}, "sites": [["K", "4e", 0.1517, 0.0761, 0.2654], ["H", "4e", 0.1929, 0.0895, 0.027], ["H", "4e", 0.4492, 0.5778, 0.6444], ["B", "4e", 0.0191, 0.7482, 0.536], ["B", "4e", 0.2587, 0.5634, 0.0751], ["B", "4e", 0.2785, 0.7028, 0.2533], ["B", "4e", 0.38, 0.6491, 0.4727], ["B", "4e", 0.4545, 0.1577, 0.5719], ["O", "4e", 0.0869, 0.7324, 0.6601], ["O", "4e", 0.0989, 0.6467, 0.9906], ["O", "4e", 0.1324, 0.1665, 0.0532], ["O", "4e", 0.2505, 0.6311, 0.3505], ["O", "4e", 0.3154, 0.0466, 0.5208], ["O", "4e", 0.3516, 0.5912, 0.198], ["O", "4e", 0.3572, 0.5623, 0.5565], ["O", "4e", 0.4242, 0.6748, 0.805], ["O", "4e", 0.4685, 0.2467, 0.4842]], "relaxed_in": "r²SCAN", "before_relaxation": {"source": "a measured one from the Crystallography Open Database", "space_group": "P2_1/c", "cell": {"a": 7.669, "b": 9.045, "c": 12.23, "beta": 119.13}, "sites": [["K", "4e", 0.152, 0.0766, 0.2648], ["H", "4e", 0.236, 0.1777, 0.0465], ["H", "4e", 0.4714, 0.538, 0.6172], ["B", "4e", 0.0185, 0.7484, 0.5365], ["B", "4e", 0.2579, 0.5629, 0.0753], ["B", "4e", 0.2783, 0.7019, 0.2543], ["B", "4e", 0.3808, 0.6489, 0.4748], ["B", "4e", 0.4542, 0.1581, 0.5712], ["O", "4e", 0.0859, 0.7334, 0.661], ["O", "4e", 0.0989, 0.6467, 0.9905], ["O", "4e", 0.1325, 0.1662, 0.0528], ["O", "4e", 0.2506, 0.6305, 0.3522], ["O", "4e", 0.3142, 0.047, 0.5198], ["O", "4e", 0.3511, 0.5895, 0.1986], ["O", "4e", 0.3584, 0.5626, 0.5591], ["O", "4e", 0.4243, 0.6753, 0.8054], ["O", "4e", 0.4673, 0.2464, 0.4824]]}}, "notes_on_the_results": {"notes": ["DFT reaches this structure both by itself and after a learned potential has taken the relaxation's first steps. No distortion of lower symmetry was looked for, except any that an order of spins or orbitals brings, so the crystal may be unstable against one.", "Through their 3 O, B1 and B4 each share corners with 2 B (B–O–B 118 to 122°). Through their 3 O, B2 and B5 each share corners with 3 B (B–O–B 118 to 132°). Through its 4 O, B3 shares corners with 4 B (B–O–B 121 to 122°). That count leaves out K.", "The relaxed crystal is itself among the listed phases, one from the Materials Project, and the Materials Project or the COD lists a sample in its space group.", "No moments survive from a start with parallel spins.", "The band gap is indirect, from the zone-boundary point k = (0.5, 0, 0) to Γ. The least direct gap lies at Γ. Here k is in the reciprocal axes of the conventional cell."]}, "run_times": {"relaxation_and_ground_state": ["The learned potential PET-MAD, first guess at the structure, which DFT may not use (68 atoms): 18 s on 4 vCPUs (Intel Xeon).", "r²SCAN single point, 3 runs (68 atoms): from 18 s (18 k-points, spin-polarised) to 22 s (60 k-points) on 16 vCPUs (AMD EPYC), summing to 62 s.", "r²SCAN relaxation, 2 runs (68 atoms): 23 s (18 k-points, 8 steps) and 24 s (12 k-points, 10 steps) on 16 vCPUs (AMD EPYC).", "r²SCAN single point with band energies, 3 runs (68 atoms, 18 k-points): from 13 s (bands at 10 k-points) to 34 s (bands at 60 k-points) on 16 vCPUs (AMD EPYC), summing to 65 s.", "Together these used 48 vCPU-minutes."]}}